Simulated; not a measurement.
{"formula": "BaAlCr2O8", "space_group": "P1", "property": "relaxed structure and formation energy", "method": {"name": "r²SCAN+U (U = 1 eV on Cr)", "program": "dft", "known_error": "On oxides and halides with a U in our tests, it missed measured formation enthalpies by 0.03 eV per atom and volumes by 1% on average. Its competing phases and elements may have used any of our builds. Put on one zero, their energies agreed within 0.13 meV per atom in nine of ten, but about one magnetic run in fifty ended in another state."}, "notes": ["A learned potential took the relaxation's first steps, and DFT finished it. No distortion of lower symmetry was looked for, except any that an order of spins or orbitals brings, so the crystal may be unstable against one.", "The hull is built from a list of measured and predicted phases of these elements, in the same method. Most of those were relaxed by a learned potential and then loosely by DFT, which in a few left the potential's cell as it was.", "The energies of the metals with a U, and of O₂, F₂ and Cl₂, each have a shift that is fitted to measured formation enthalpies.", "A label such as Cr1 counts that element's sites, in the structure's order.", "The formation energy is relative to bcc Ba, fcc Al, Cr's fitted energy and O₂'s fitted energy.", "Our list of phases has no other structure of this formula, so none was compared.", "r²SCAN+U can choose the wrong magnetic order, or give one to a crystal that really has none.", "With a U, an order of the d orbitals can distort a crystal far more than it really does."], "caution": "Some of these results are doubtful; see the notes after them.", "values": {"formation_energy_eV_per_atom": -2.404, "energy_above_hull_meV_per_atom": 80, "band_gap_eV": 0.12, "gap_is_direct": false, "least_direct_gap_eV": 0.17, "density_g_per_cm3": 3.92, "volume_Å3_per_atom": 14.0, "magnetic_order": "ferromagnetic", "kind_of_order_is_decided_in_this_method": true, "net_moment_μB_per_formula_unit": 1.0, "dimensions_of_bonding": 3, "is_polar": true, "nearest_neighbours_Å": {"Cr–O": 1.62, "Al–O": 1.85, "Ba–O": 2.8}, "neighbours": {"Ba": "12 O at 2.80 to 3.05 Å [distorted BaO₁₂ cuboctahedron]", "Al": "6 O (3 at 1.85, 2 at 1.92 and 1 at 1.93 Å) [AlO₆ octahedron, angles 85 to 95°]", "Cr1": "4 O (1 at 1.62 and 3 at 1.65 Å) [CrO₄ tetrahedron]", "Cr2": "4 O (1 at 1.66 and 3 at 1.69 Å) [CrO₄ tetrahedron, angles 106 to 113°]", "O1, O2, O3, O5, O7 and O8": "1 Cr at 1.65 to 1.69 Å, 1 Al at 1.85 to 1.93 Å (Cr–O–Al 144 to 149°) and 1 Ba at 2.80 to 2.99 Å", "O4 and O6": "1 Cr at 1.62 to 1.66 Å and 3 Ba at 2.93 to 3.05 Å"}, "shortest_distances_of_other_pairs_Å": {"Al–Cr": 3.37, "Ba–Al": 3.49, "Ba–Cr": 3.55}, "lowest_mixture_of_other_formulas": [{"formula": "BaCrO4", "space_group": "Pnma", "share_of_atoms": 0.5, "formation_energy_eV_per_atom": -2.51, "structure_is_from": "the Materials Project"}, {"formula": "Cr5O12", "space_group": "Pbcn", "share_of_atoms": 0.283, "formation_energy_eV_per_atom": -1.84, "structure_is_from": "the Materials Project"}, {"formula": "Al2O3", "space_group": "R-3c", "share_of_atoms": 0.208, "formation_energy_eV_per_atom": -3.397, "structure_is_from": "the Materials Project"}, {"formula": "O2", "share_of_atoms": 0.008}], "energy_above_that_mixture_meV_per_atom": 80}, "structure": {"cell": {"a": 5.178, "b": 5.184, "c": 7.223, "alpha": 90.21, "beta": 90.14, "gamma": 119.92}, "sites": [["Ba", "1a", 0, 0, 0], ["Al", "1a", 0.9997, 0.0025, 0.4827], ["Cr", "1a", 0.3333, 0.6716, 0.7167], ["Cr", "1a", 0.6696, 0.3358, 0.2647], ["O", "1a", 0.0918, 0.3308, 0.6463], ["O", "1a", 0.2325, 0.915, 0.6531], ["O", "1a", 0.3202, 0.2359, 0.3329], ["O", "1a", 0.3358, 0.6697, 0.9415], ["O", "1a", 0.6755, 0.774, 0.648], ["O", "1a", 0.6774, 0.3509, 0.0352], ["O", "1a", 0.7566, 0.0746, 0.3283], ["O", "1a", 0.9282, 0.6794, 0.3377]], "relaxed_in": "r²SCAN+U (U = 1 eV on Cr)", "before_relaxation": {"source": "a calculated one from the Alexandria database", "space_group": "P-3m1", "cell": {"a": 5.397, "c": 7.24}, "sites": [["Ba", "1a", 0, 0, 0], ["Al", "1b", 0, 0, 0.5], ["Cr", "2d", "1/3", "2/3", 0.2691], ["O", "2d", "1/3", "2/3", 0.0389], ["O", "6i", 0.16, 0.84, 0.3395]]}}, "notes_on_the_results": {"notes": ["The crystal's relaxation began in space group P-3m1 with 12 atoms in the primitive cell, and didn't keep that symmetry.", "Through its 12 O, Ba shares faces with 2 Al, and edges with 6 Ba and 6 Cr. Through its 6 O, Al shares faces with 2 Ba, and corners with 6 Cr. Through its 4 O, each Cr shares edges with 3 Ba, and corners with 3 Al.", "Occupations of the d shells' natural orbitals, out of 1 for each spin, with U = 1 eV on Cr: Cr2, majority 0.90, 0.44, 0.42 × 2, 0.38 and minority 0.38 × 2, 0.37, 0.34, 0.28; Cr1, majority 0.51, 0.45, 0.44, 0.43 × 2 and minority 0.43 × 2, 0.42, 0.40, 0.39.", "The electrons with a U may settle in several states, and this is the lowest that a search found in this cell. The orbitals with a U have less symmetry than the starting structure, and the atoms were free to follow.", "The band gap is indirect, from a point near k = (−0.1, 0.44, 0.47) to the zone-boundary point k = (0.5, −0.5, 0.5). Both edges of the gap belong to the majority spin. The least direct gap within one spin lies at a point near k = (0.36, −0.44, 0.44). Here k is in the reciprocal axes of the conventional cell.", "In our tests on oxides of tetravalent or pentavalent Cr, so narrow a gap in r²SCAN with a U was typically a quarter of HSE06's. So it may be several times too narrow, though the only one that we could set against measurement was too wide."]}, "run_times": {"relaxation_and_ground_state": ["The learned potential PET-OMat, first guess at the structure, which DFT may not use (12 atoms): 15 s on 4 vCPUs (AMD EPYC).", "r²SCAN+U single point, 18 runs (12 atoms): from 10 s (96 k-points, light settings) to 44 s (72 k-points, spin-polarised) on 4 vCPUs (AMD EPYC), summing to 7.7 min.", "r²SCAN+U single point, 46 runs (spin-polarised): from 9 s (12 atoms, 80 k-points, light settings) to 2.0 min (24 atoms, 288 k-points) on 16 vCPUs (AMD EPYC), summing to 17 min.", "r²SCAN+U search for the lowest filling of the orbitals, 5 runs (spin-polarised, light settings): from 36 s (24 atoms, 8 k-points) to 4.9 min (12 atoms, 18 k-points) on 4 vCPUs, summing to 11 min.", "r²SCAN+U search for the lowest filling of the orbitals (24 atoms, 8 k-points, spin-polarised, light settings): 21 s on 16 vCPUs (Intel Xeon).", "r²SCAN+U relaxation, 18 runs: from 13 s (12 atoms, 245 k-points, 3 steps) to 3.8 min (48 atoms, 60 k-points, spin-polarised, 10 steps) on 16 vCPUs (AMD EPYC), summing to 20 min.", "r²SCAN+U relaxation, unconverged (24 atoms, 112 k-points, spin-polarised, 30 steps): 13 min on 16 vCPUs (AMD EPYC).", "r²SCAN+U single point, 29 runs (spin-polarised): from 9 s (12 atoms, 75 k-points, light settings) to 11 min (24 atoms, 288 k-points) on 16 vCPUs (Intel Xeon), summing to 36 min.", "r²SCAN+U single point, 10 runs: from 54 s (12 atoms, 120 k-points, spin-polarised, light settings) to 4.6 min (24 atoms, 60 k-points, spin-polarised, light settings) on 4 vCPUs (Intel Xeon), summing to 23 min.", "r²SCAN+U relaxation, 9 runs (spin-polarised): from 52 s (24 atoms, 60 k-points, 10 steps) to 4.7 min (24 atoms, 72 k-points, 10 steps) on 16 vCPUs (Intel Xeon), summing to 18 min.", "r²SCAN+U relaxation, 2 runs (12 atoms): 63 s (245 k-points, 3 steps) and 2.2 min (120 k-points, 8 steps) on 4 vCPUs (Intel Xeon).", "r²SCAN+U single point with band energies, 2 runs (12 atoms, 245 k-points, spin-polarised): 70 s (bands at 76 k-points) and 2.2 min (bands at 434 k-points) on 16 vCPUs (Intel Xeon).", "Together these used 31 vCPU-hours."]}}